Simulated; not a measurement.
{"material": "amorphous Ti₀.₉Y₀.₁O₁.₉₅ on GaN", "family": "amorphous insulators on GaN and silicon carbide", "design": {"channel": "GaN", "host": "Ti", "guest": "Y", "share": 0.1, "nitrogen": 0}, "what": "one periodic stack of amorphous Ti₀.₉Y₀.₁O₁.₉₅ and GaN(0001), with two interfaces", "formula": "Ga120Ti33Y4H18N120O81", "method": "Quenched from the melt with the learned potential PET-MAD, and partly relaxed in r²SCAN with the channel's inner planes held. The barriers use this stack's line-up, HSE06 edges for the channel, and dielectric-dependent PBE0 edges for the vibrating glass. The channel is two mirrored halves, whose backs are capped with hydrogen and face each other across a gap.", "check_against_measurements": {"summary": "Barriers for holes were compared with 18 photoemission values from three groups, mostly of simple oxides on GaN. A change of insulator within one group's values was 0.63 eV off, against 1.03 eV for predicting no change, but among the metal oxides alone it was hardly better than predicting no change. Barriers for electrons failed the same check (1.6 eV off, no better than no change), and oxynitrides, the interface's own dipole and the other properties are unchecked.", "properties": {"barrier for holes": {"bar": "missed, with an error in a change of 0.63 eV, where 0.5 was allowed and predicting no change gives 1.03", "least_change_taken_as_resolved": "0.65 eV"}}, "failed": {"barrier for electrons": "an error in a change of 1.63 eV, against a bar of 0.50 and 1.60 for predicting no change"}}, "known_limit": "Against 12 measured cases on GaN and SiC, ten of this method's conduction edges were within about 0.8 eV, as often high as low. MgO's was about 3 eV too low, and that of an oxide of Al and Ti 1.5 eV too high. So a change in the barrier for electrons between insulators was no better than predicting none.", "caveats": ["By our own rule, a cell is partly crystallised if its cations' strongest Bragg peak is over half a perfect crystal's. Glassy ones have 0.15 to 0.4 of it, and some lie between.", "The hybrid's gaps of these glasses can miss those of real films by about 2 eV either way. Silica's is 9.9 eV against a measured 8.9 (Afanas'ev and Stesmans, 2000), and MgO's barriers on GaN are 2.3 eV for holes and 0.1 for electrons, against a measured 1.2 and 2.8 (Supardan and colleagues, 2019)."], "against_photoemission": "This very pair wasn't compared. In the check's TiO₂ on GaN, the insulator's conduction edge over the channel's valence edge is 0.53 eV above one group's measured value, and the barrier for holes is 0.34 eV above one group's measured value. This design may miss by another amount.", "quench_ps": 13.8, "partly_crystallised": false, "strongest_bragg_peak_of_the_cations": 0.284, "barriers_ev": {"electrons": 0.699, "holes": 0.806}, "r2scan_gap_at_one_k_point_ev": 2.309, "largest_force_left_ev_angstrom": 0.076, "structure_from_learned_potential": {"lattice_angstrom": [[9.567, 5.524, 0.0], [-9.567, 5.524, 0.0], [0.0, 0.0, 45.993]], "sites_fractional": [["Ga", 0.0007, 0.5001, 0.6087], ["Ga", 0.1659, 0.8334, 0.6089], ["Ga", 0.998, 0.9987, 0.6098], ["Ga", 0.1636, 0.3309, 0.6086], ["Ga", 0.3284, 0.6672, 0.6089], ["Ga", 0.3298, 0.1652, 0.6113], ["Ga", 0.4953, 0.505, 0.6117], ["Ga", 0.668, 0.8372, 0.6077], ["Ga", 0.4946, 0.999, 0.6089], ["Ga", 0.6674, 0.3368, 0.6106], ["Ga", 0.8317, 0.6646, 0.6099], ["Ga", 0.8291, 0.165, 0.6083], ["N", 0.1635, 0.6673, 0.5947], ["N", 0.3312, 0.0019, 0.5956], ["N", 0.1657, 0.1647, 0.5957], ["N", 0.3282, 0.4993, 0.5957], ["N", 0.4973, 0.8331, 0.5954], ["N", 0.4966, 0.3358, 0.5983], ["N", 0.6651, 0.6671, 0.5966], ["N", 0.837, 0.0036, 0.5945], ["N", 0.6616, 0.1671, 0.5959], ["N", 0.834, 0.5003, 0.5954], ["N", 0.9982, 0.8325, 0.596], ["N", 0.9974, 0.3317, 0.5953], ["Ga", 0.1662, 0.6667, 0.553], ["Ga", 0.333, 0.0006, 0.5534], ["Ga", 0.1667, 0.166, 0.5536], ["Ga", 0.3329, 0.4999, 0.5535], ["Ga", 0.4994, 0.8333, 0.5532], ["Ga", 0.4992, 0.3337, 0.5547], ["Ga", 0.6664, 0.6662, 0.5538], ["Ga", 0.8347, 0.0009, 0.5528], ["Ga", 0.6659, 0.1671, 0.5535], ["Ga", 0.8336, 0.5001, 0.5534], ["Ga", 0.9997, 0.8332, 0.5537], ["Ga", 0.9999, 0.3332, 0.5532], ["N", 0.0, 0.5, 0.5397], ["N", 0.1667, 0.8333, 0.5397], ["N", 0.0, 0.0, 0.5397], ["N", 0.1667, 0.3333, 0.5397], ["N", 0.3333, 0.6667, 0.5397], ["N", 0.3333, 0.1667, 0.5397], ["N", 0.5, 0.5, 0.5397], ["N", 0.6667, 0.8333, 0.5397], ["N", 0.5, 0.0, 0.5397], ["N", 0.6667, 0.3333, 0.5397], ["N", 0.8333, 0.6667, 0.5397], ["N", 0.8333, 0.1667, 0.5397], ["Ga", 0.0, 0.5, 0.4971], ["Ga", 0.1667, 0.8333, 0.4971], ["Ga", 0.0, 0.0, 0.4971], ["Ga", 0.1667, 0.3333, 0.4971], ["Ga", 0.3333, 0.6667, 0.4971], ["Ga", 0.3333, 0.1667, 0.4971], ["Ga", 0.5, 0.5, 0.4971], ["Ga", 0.6667, 0.8333, 0.4971], ["Ga", 0.5, 0.0, 0.4971], ["Ga", 0.6667, 0.3333, 0.4971], ["Ga", 0.8333, 0.6667, 0.4971], ["Ga", 0.8333, 0.1667, 0.4971], ["N", 0.1667, 0.6667, 0.4832], ["N", 0.3333, 1.0, 0.4832], ["N", 0.1667, 0.1667, 0.4832], ["N", 0.3333, 0.5, 0.4832], ["N", 0.5, 0.8333, 0.4832], ["N", 0.5, 0.3333, 0.4832], ["N", 0.6667, 0.6667, 0.4832], ["N", 0.8333, 1.0, 0.4832], ["N", 0.6667, 0.1667, 0.4832], ["N", 0.8333, 0.5, 0.4832], ["N", 0.0, 0.8333, 0.4832], ["N", 1.0, 0.3333, 0.4832], ["Ga", 0.1667, 0.6667, 0.4406], ["Ga", 0.3333, 1.0, 0.4406], ["Ga", 0.1667, 0.1667, 0.4406], ["Ga", 0.3333, 0.5, 0.4406], ["Ga", 0.5, 0.8333, 0.4406], ["Ga", 0.5, 0.3333, 0.4406], ["Ga", 0.6667, 0.6667, 0.4406], ["Ga", 0.8333, 1.0, 0.4406], ["Ga", 0.6667, 0.1667, 0.4406], ["Ga", 0.8333, 0.5, 0.4406], ["Ga", 0.0, 0.8333, 0.4406], ["Ga", 1.0, 0.3333, 0.4406], ["N", 0.0, 0.5, 0.4267], ["N", 0.1667, 0.8333, 0.4267], ["N", 0.0, 0.0, 0.4267], ["N", 0.1667, 0.3333, 0.4267], ["N", 0.3333, 0.6667, 0.4267], ["N", 0.3333, 0.1667, 0.4267], ["N", 0.5, 0.5, 0.4267], ["N", 0.6667, 0.8333, 0.4267], ["N", 0.5, 0.0, 0.4267], ["N", 0.6667, 0.3333, 0.4267], ["N", 0.8333, 0.6667, 0.4267], ["N", 0.8333, 0.1667, 0.4267], ["Ga", 0.0, 0.5, 0.3842], ["Ga", 0.1667, 0.8333, 0.3842], ["Ga", 0.0, 0.0, 0.3842], ["Ga", 0.1667, 0.3333, 0.3842], ["Ga", 0.3333, 0.6667, 0.3842], ["Ga", 0.3333, 0.1667, 0.3842], ["Ga", 0.5, 0.5, 0.3842], ["Ga", 0.6667, 0.8333, 0.3842], ["Ga", 0.5, 0.0, 0.3842], ["Ga", 0.6667, 0.3333, 0.3842], ["Ga", 0.8333, 0.6667, 0.3842], ["Ga", 0.8333, 0.1667, 0.3842], ["N", 0.1667, 0.6667, 0.3702], ["N", 0.3333, 1.0, 0.3702], ["N", 0.1667, 0.1667, 0.3702], ["N", 0.3333, 0.5, 0.3702], ["N", 0.5, 0.8333, 0.3702], ["N", 0.5, 0.3333, 0.3702], ["N", 0.6667, 0.6667, 0.3702], ["N", 0.8333, 1.0, 0.3702], ["N", 0.6667, 0.1667, 0.3702], ["N", 0.8333, 0.5, 0.3702], ["N", 0.0, 0.8333, 0.3702], ["N", 1.0, 0.3333, 0.3702], ["H", 0.3333, 1.0, 0.3481], ["H", 0.1667, 0.1667, 0.3481], ["H", 0.3333, 0.5, 0.3481], ["H", 0.5, 0.8333, 0.3481], ["H", 0.6667, 0.6667, 0.3481], ["H", 0.6667, 0.1667, 0.3481], ["H", 0.8333, 0.5, 0.3481], ["H", 0.0, 0.8333, 0.3481], ["H", 1.0, 0.3333, 0.3481], ["Ga", 0.9995, 0.5015, 0.0013], ["Ga", 0.1691, 0.8403, 0.9994], ["Ga", 0.0003, 0.001, 0.0006], ["Ga", 0.1663, 0.3354, 0.0019], ["Ga", 0.3354, 0.669, 0.9991], ["Ga", 0.3354, 0.1727, 0.0019], ["Ga", 0.4971, 0.4997, 0.0002], ["Ga", 0.668, 0.836, 0.0012], ["Ga", 0.5037, 0.0066, 0.9973], ["Ga", 0.6696, 0.3399, 0.0008], ["Ga", 0.8368, 0.6694, 0.0], ["Ga", 0.8391, 0.1693, 0.0015], ["N", 0.1688, 0.6723, 0.0125], ["N", 0.3375, 0.0042, 0.0134], ["N", 0.1661, 0.1677, 0.0143], ["N", 0.3339, 0.5032, 0.0149], ["N", 0.5004, 0.8389, 0.0128], ["N", 0.5014, 0.3367, 0.0152], ["N", 0.6669, 0.6667, 0.0129], ["N", 0.835, 0.0012, 0.0154], ["N", 0.6699, 0.1706, 0.0126], ["N", 0.8349, 0.5045, 0.0148], ["N", 0.0027, 0.8362, 0.0145], ["N", 0.0014, 0.3362, 0.0157], ["Ga", 0.1673, 0.6677, 0.0558], ["Ga", 0.3343, 0.0001, 0.056], ["Ga", 0.1662, 0.1665, 0.0567], ["Ga", 0.3337, 0.5007, 0.0567], ["Ga", 0.4998, 0.8344, 0.0558], ["Ga", 0.5004, 0.3341, 0.0569], ["Ga", 0.6668, 0.6663, 0.056], ["Ga", 0.8339, 0.0002, 0.057], ["Ga", 0.6667, 0.1668, 0.0558], ["Ga", 0.8336, 0.5007, 0.0567], ["Ga", 0.0006, 0.8337, 0.0565], ["Ga", 0.0002, 0.3336, 0.0572], ["N", 0.0, 0.5, 0.0704], ["N", 0.1667, 0.8333, 0.0704], ["N", 0.0, 0.0, 0.0704], ["N", 0.1667, 0.3333, 0.0704], ["N", 0.3333, 0.6667, 0.0704], ["N", 0.3333, 0.1667, 0.0704], ["N", 0.5, 0.5, 0.0704], ["N", 0.6667, 0.8333, 0.0704], ["N", 0.5, 0.0, 0.0704], ["N", 0.6667, 0.3333, 0.0704], ["N", 0.8333, 0.6667, 0.0704], ["N", 0.8333, 0.1667, 0.0704], ["Ga", 0.0, 0.5, 0.1129], ["Ga", 0.1667, 0.8333, 0.1129], ["Ga", 0.0, 0.0, 0.1129], ["Ga", 0.1667, 0.3333, 0.1129], ["Ga", 0.3333, 0.6667, 0.1129], ["Ga", 0.3333, 0.1667, 0.1129], ["Ga", 0.5, 0.5, 0.1129], ["Ga", 0.6667, 0.8333, 0.1129], ["Ga", 0.5, 0.0, 0.1129], ["Ga", 0.6667, 0.3333, 0.1129], ["Ga", 0.8333, 0.6667, 0.1129], ["Ga", 0.8333, 0.1667, 0.1129], ["N", 0.1667, 0.6667, 0.1269], ["N", 0.3333, 1.0, 0.1269], ["N", 0.1667, 0.1667, 0.1269], ["N", 0.3333, 0.5, 0.1269], ["N", 0.5, 0.8333, 0.1269], ["N", 0.5, 0.3333, 0.1269], ["N", 0.6667, 0.6667, 0.1269], ["N", 0.8333, 1.0, 0.1269], ["N", 0.6667, 0.1667, 0.1269], ["N", 0.8333, 0.5, 0.1269], ["N", 0.0, 0.8333, 0.1269], ["N", 1.0, 0.3333, 0.1269], ["Ga", 0.1667, 0.6667, 0.1694], ["Ga", 0.3333, 1.0, 0.1694], ["Ga", 0.1667, 0.1667, 0.1694], ["Ga", 0.3333, 0.5, 0.1694], ["Ga", 0.5, 0.8333, 0.1694], ["Ga", 0.5, 0.3333, 0.1694], ["Ga", 0.6667, 0.6667, 0.1694], ["Ga", 0.8333, 1.0, 0.1694], ["Ga", 0.6667, 0.1667, 0.1694], ["Ga", 0.8333, 0.5, 0.1694], ["Ga", 0.0, 0.8333, 0.1694], ["Ga", 1.0, 0.3333, 0.1694], ["N", 0.0, 0.5, 0.1833], ["N", 0.1667, 0.8333, 0.1833], ["N", 0.0, 0.0, 0.1833], ["N", 0.1667, 0.3333, 0.1833], ["N", 0.3333, 0.6667, 0.1833], ["N", 0.3333, 0.1667, 0.1833], ["N", 0.5, 0.5, 0.1833], ["N", 0.6667, 0.8333, 0.1833], ["N", 0.5, 0.0, 0.1833], ["N", 0.6667, 0.3333, 0.1833], ["N", 0.8333, 0.6667, 0.1833], ["N", 0.8333, 0.1667, 0.1833], ["Ga", 0.0, 0.5, 0.2259], ["Ga", 0.1667, 0.8333, 0.2259], ["Ga", 0.0, 0.0, 0.2259], ["Ga", 0.1667, 0.3333, 0.2259], ["Ga", 0.3333, 0.6667, 0.2259], ["Ga", 0.3333, 0.1667, 0.2259], ["Ga", 0.5, 0.5, 0.2259], ["Ga", 0.6667, 0.8333, 0.2259], ["Ga", 0.5, 0.0, 0.2259], ["Ga", 0.6667, 0.3333, 0.2259], ["Ga", 0.8333, 0.6667, 0.2259], ["Ga", 0.8333, 0.1667, 0.2259], ["N", 0.1667, 0.6667, 0.2398], ["N", 0.3333, 1.0, 0.2398], ["N", 0.1667, 0.1667, 0.2398], ["N", 0.3333, 0.5, 0.2398], ["N", 0.5, 0.8333, 0.2398], ["N", 0.5, 0.3333, 0.2398], ["N", 0.6667, 0.6667, 0.2398], ["N", 0.8333, 1.0, 0.2398], ["N", 0.6667, 0.1667, 0.2398], ["N", 0.8333, 0.5, 0.2398], ["N", 0.0, 0.8333, 0.2398], ["N", 1.0, 0.3333, 0.2398], ["H", 0.3333, 1.0, 0.262], ["H", 0.1667, 0.1667, 0.262], ["H", 0.3333, 0.5, 0.262], ["H", 0.5, 0.8333, 0.262], ["H", 0.6667, 0.6667, 0.262], ["H", 0.6667, 0.1667, 0.262], ["H", 0.8333, 0.5, 0.262], ["H", 0.0, 0.8333, 0.262], ["H", 1.0, 0.3333, 0.262], ["O", 0.4714, 0.5466, 0.6494], ["Ti", 0.2253, 0.2148, 0.7419], ["O", 0.5623, 0.3304, 0.7544], ["O", 0.0787, 0.2447, 0.748], ["O", 0.3728, 0.4607, 0.9056], ["O", 0.6296, 0.4977, 0.9098], ["O", 0.7111, 0.0537, 0.7035], ["Ti", 0.5602, 0.0686, 0.9177], ["O", 0.6981, 0.9068, 0.6446], ["Ti", 0.9521, 0.3167, 0.6703], ["O", 0.2317, 0.8048, 0.7574], ["O", 0.6927, 0.8665, 0.9619], ["Ti", 0.5463, 0.557, 0.8833], ["O", 0.3635, 0.3846, 0.7521], ["O", 0.1973, 0.2167, 0.8633], ["O", 0.6595, 0.3745, 0.9621], ["O", 0.9104, 0.3397, 0.7979], ["Ti", 0.829, 0.9955, 0.942], ["O", 0.047, 0.6334, 0.8201], ["Ti", 0.6571, 0.3011, 0.8515], ["Y", 0.1977, 0.4328, 0.8746], ["O", 0.3561, 0.2378, 0.806], ["O", 0.1781, 0.0225, 0.911], ["Ti", 0.306, 0.4939, 0.9415], ["O", 0.8708, 0.8824, 0.9135], ["Ti", 0.4855, 0.2137, 0.7845], ["O", 0.1481, 0.4684, 0.9181], ["O", 0.4847, 0.0031, 0.65], ["O", 0.8417, 0.6666, 0.6498], ["O", 0.9721, 0.4661, 0.9627], ["O", 0.8435, 0.9836, 0.7436], ["Ti", 0.8311, 0.1694, 0.8838], ["O", 0.0235, 0.4928, 0.6488], ["O", 0.179, 0.8373, 0.8551], ["O", 0.4803, 0.0582, 0.7687], ["O", 0.6109, 0.2505, 0.8138], ["O", 0.2512, 0.2465, 0.703], ["O", 0.9898, 0.6601, 0.6886], ["O", 0.2182, 0.5541, 0.6944], ["O", 0.851, 0.2958, 0.9135], ["Y", 0.2448, 0.5005, 0.7399], ["Ti", 0.3212, 0.9911, 0.6755], ["Ti", 0.0692, 0.0657, 0.8865], ["O", 0.9856, 0.9836, 0.9603], ["O", 0.692, 0.3802, 0.6492], ["O", 0.8822, 0.7668, 0.8027], ["Ti", 0.851, 0.6988, 0.7681], ["O", 0.3828, 0.6711, 0.766], ["Ti", 0.6301, 0.9824, 0.6678], ["O", 0.5157, 0.3315, 0.8618], ["O", 0.0373, 0.7381, 0.9074], ["O", 0.298, 0.1343, 0.6519], ["O", 0.4634, 0.0817, 0.7041], ["O", 0.4624, 0.4724, 0.9602], ["Ti", 0.8812, 0.3973, 0.7625], ["Ti", 0.1703, 0.8928, 0.7333], ["O", 0.961, 0.3105, 0.859], ["O", 0.9917, 0.8069, 0.7424], ["Ti", 0.3931, 0.8328, 0.7727], ["Ti", 0.3623, 0.3067, 0.8423], ["O", 0.3789, 0.9354, 0.9079], ["Ti", 0.8944, 0.1447, 0.7301], ["O", 0.8118, 0.1826, 0.6483], ["O", 0.1737, 0.512, 0.8307], ["O", 0.3449, 0.1901, 0.9613], ["O", 0.6995, 0.0222, 0.9159], ["O", 0.5232, 0.8022, 0.6853], ["O", 0.1617, 0.3474, 0.962], ["Ti", 0.536, 0.3722, 0.9385], ["O", 0.9897, 0.1929, 0.6931], ["Y", 0.6526, 0.8062, 0.7235], ["O", 0.8273, 0.8166, 0.6957], ["Y", 0.9293, 0.7175, 0.8447], ["O", 0.4873, 0.1969, 0.918], ["O", 0.1839, 0.8323, 0.649], ["O", 0.775, 0.9998, 0.8632], ["O", 0.7215, 0.6751, 0.8606], ["O", 0.2598, 0.8273, 0.6995], ["O", 0.8338, 0.5296, 0.769], ["Ti", 0.2275, 0.7056, 0.8348], ["O", 0.2486, 0.6711, 0.8753], ["O", 0.3719, 0.8229, 0.8128], ["O", 0.8586, 0.371, 0.6929], ["O", 0.1455, 0.9712, 0.6942], ["O", 0.4989, 0.0346, 0.9567], ["Ti", 0.9882, 0.3476, 0.9401], ["O", 0.0401, 0.478, 0.7457], ["Ti", 0.3165, 0.0501, 0.9377], ["Ti", 0.5821, 0.0829, 0.7329], ["O", 0.652, 0.1649, 0.8756], ["O", 0.8779, 0.695, 0.9605], ["O", 0.8764, 0.1652, 0.962], ["O", 0.0057, 0.9873, 0.6505], ["O", 0.666, 0.482, 0.7036], ["Ti", 0.5534, 0.4789, 0.7334], ["O", 0.9693, 0.9243, 0.8625], ["O", 0.4673, 0.5707, 0.7121], ["O", 0.243, 0.0642, 0.7516], ["O", 0.5801, 0.7283, 0.8937], ["O", 0.1762, 0.8863, 0.959], ["Ti", 0.4041, 0.6167, 0.6757], ["O", 0.8268, 0.4601, 0.8486], ["O", 0.3477, 0.6526, 0.9596], ["O", 0.5421, 0.9095, 0.7431], ["O", 0.772, 0.2147, 0.7458], ["O", 0.1418, 0.293, 0.6484], ["O", 0.3094, 0.6756, 0.6483], ["Ti", 0.7578, 0.8434, 0.8789], ["Ti", 0.1442, 0.158, 0.6713], ["Ti", 0.9573, 0.8206, 0.6758], ["O", 0.9866, 0.1571, 0.9042], ["Ti", 0.1581, 0.6711, 0.6751], ["O", 0.6696, 0.6448, 0.7521], ["Ti", 0.9768, 0.4382, 0.8296], ["Ti", 0.9916, 0.8282, 0.9378], ["O", 0.4049, 0.4835, 0.8491], ["Ti", 0.7953, 0.4946, 0.6774], ["Ti", 0.2087, 0.7992, 0.8914]]}, "structure_after_r2scan": {"lattice_angstrom": [[9.567, 5.524, 0.0], [-9.567, 5.524, 0.0], [0.0, 0.0, 45.993]], "sites_fractional": [["Ga", 0.0004, 0.4978, 0.609], ["Ga", 0.166, 0.8308, 0.6092], ["Ga", 0.998, 0.9956, 0.6099], ["Ga", 0.1634, 0.3284, 0.6088], ["Ga", 0.3288, 0.6649, 0.6089], ["Ga", 0.3299, 0.1625, 0.6115], ["Ga", 0.4956, 0.5028, 0.6117], ["Ga", 0.6678, 0.8351, 0.6078], ["Ga", 0.4949, 0.997, 0.609], ["Ga", 0.6677, 0.3346, 0.6108], ["Ga", 0.8321, 0.6621, 0.61], ["Ga", 0.8291, 0.1632, 0.6085], ["N", 0.1637, 0.665, 0.5949], ["N", 0.3311, 0.9995, 0.5957], ["N", 0.1657, 0.1625, 0.596], ["N", 0.3283, 0.4972, 0.5958], ["N", 0.4975, 0.8313, 0.5955], ["N", 0.497, 0.3338, 0.5985], ["N", 0.6657, 0.6654, 0.5967], ["N", 0.8368, 0.0016, 0.5948], ["N", 0.6619, 0.1651, 0.596], ["N", 0.8339, 0.498, 0.5955], ["N", 0.9984, 0.8301, 0.5961], ["N", 0.9975, 0.3298, 0.5955], ["Ga", 0.1661, 0.6665, 0.5531], ["Ga", 0.333, 0.0004, 0.5535], ["Ga", 0.1667, 0.1658, 0.5537], ["Ga", 0.3328, 0.4997, 0.5536], ["Ga", 0.4994, 0.8332, 0.5533], ["Ga", 0.4993, 0.3334, 0.5548], ["Ga", 0.6666, 0.666, 0.5539], ["Ga", 0.8347, 0.0008, 0.553], ["Ga", 0.6659, 0.1669, 0.5536], ["Ga", 0.8336, 0.4999, 0.5535], ["Ga", 0.9998, 0.8329, 0.5537], ["Ga", 0.9999, 0.3331, 0.5533], ["N", 0.0, 0.5, 0.5397], ["N", 0.1667, 0.8333, 0.5397], ["N", 0.0, 0.0, 0.5397], ["N", 0.1667, 0.3333, 0.5397], ["N", 0.3333, 0.6667, 0.5397], ["N", 0.3333, 0.1667, 0.5397], ["N", 0.5, 0.5, 0.5397], ["N", 0.6667, 0.8333, 0.5397], ["N", 0.5, 0.0, 0.5397], ["N", 0.6667, 0.3333, 0.5397], ["N", 0.8333, 0.6667, 0.5397], ["N", 0.8333, 0.1667, 0.5397], ["Ga", 0.0, 0.5, 0.4971], ["Ga", 0.1667, 0.8333, 0.4971], ["Ga", 0.0, 0.0, 0.4971], ["Ga", 0.1667, 0.3333, 0.4971], ["Ga", 0.3333, 0.6667, 0.4971], ["Ga", 0.3333, 0.1667, 0.4971], ["Ga", 0.5, 0.5, 0.4971], ["Ga", 0.6667, 0.8333, 0.4971], ["Ga", 0.5, 0.0, 0.4971], ["Ga", 0.6667, 0.3333, 0.4971], ["Ga", 0.8333, 0.6667, 0.4971], ["Ga", 0.8333, 0.1667, 0.4971], ["N", 0.1667, 0.6667, 0.4832], ["N", 0.3333, 1.0, 0.4832], ["N", 0.1667, 0.1667, 0.4832], ["N", 0.3333, 0.5, 0.4832], ["N", 0.5, 0.8333, 0.4832], ["N", 0.5, 0.3333, 0.4832], ["N", 0.6667, 0.6667, 0.4832], ["N", 0.8333, 1.0, 0.4832], ["N", 0.6667, 0.1667, 0.4832], ["N", 0.8333, 0.5, 0.4832], ["N", 0.0, 0.8333, 0.4832], ["N", 1.0, 0.3333, 0.4832], ["Ga", 0.1667, 0.6667, 0.4406], ["Ga", 0.3333, 1.0, 0.4406], ["Ga", 0.1667, 0.1667, 0.4406], ["Ga", 0.3333, 0.5, 0.4406], ["Ga", 0.5, 0.8333, 0.4406], ["Ga", 0.5, 0.3333, 0.4406], ["Ga", 0.6667, 0.6667, 0.4406], ["Ga", 0.8333, 1.0, 0.4406], ["Ga", 0.6667, 0.1667, 0.4406], ["Ga", 0.8333, 0.5, 0.4406], ["Ga", 0.0, 0.8333, 0.4406], ["Ga", 1.0, 0.3333, 0.4406], ["N", 0.0, 0.5, 0.4267], ["N", 0.1667, 0.8333, 0.4267], ["N", 0.0, 0.0, 0.4267], ["N", 0.1667, 0.3333, 0.4267], ["N", 0.3333, 0.6667, 0.4267], ["N", 0.3333, 0.1667, 0.4267], ["N", 0.5, 0.5, 0.4267], ["N", 0.6667, 0.8333, 0.4267], ["N", 0.5, 0.0, 0.4267], ["N", 0.6667, 0.3333, 0.4267], ["N", 0.8333, 0.6667, 0.4267], ["N", 0.8333, 0.1667, 0.4267], ["Ga", 0.0, 0.5, 0.3842], ["Ga", 0.1667, 0.8333, 0.3842], ["Ga", 0.0, 0.0, 0.3842], ["Ga", 0.1667, 0.3333, 0.3842], ["Ga", 0.3333, 0.6667, 0.3842], ["Ga", 0.3333, 0.1667, 0.3842], ["Ga", 0.5, 0.5, 0.3842], ["Ga", 0.6667, 0.8333, 0.3842], ["Ga", 0.5, 0.0, 0.3842], ["Ga", 0.6667, 0.3333, 0.3842], ["Ga", 0.8333, 0.6667, 0.3842], ["Ga", 0.8333, 0.1667, 0.3842], ["N", 0.1667, 0.6667, 0.3702], ["N", 0.3333, 1.0, 0.3702], ["N", 0.1667, 0.1667, 0.3702], ["N", 0.3333, 0.5, 0.3702], ["N", 0.5, 0.8333, 0.3702], ["N", 0.5, 0.3333, 0.3702], ["N", 0.6667, 0.6667, 0.3702], ["N", 0.8333, 1.0, 0.3702], ["N", 0.6667, 0.1667, 0.3702], ["N", 0.8333, 0.5, 0.3702], ["N", 0.0, 0.8333, 0.3702], ["N", 1.0, 0.3333, 0.3702], ["H", 0.3333, 1.0, 0.3481], ["H", 0.1667, 0.1667, 0.3481], ["H", 0.3333, 0.5, 0.3481], ["H", 0.5, 0.8333, 0.3481], ["H", 0.6667, 0.6667, 0.3481], ["H", 0.6667, 0.1667, 0.3481], ["H", 0.8333, 0.5, 0.3481], ["H", 0.0, 0.8333, 0.3481], ["H", 1.0, 0.3333, 0.3481], ["Ga", 0.9996, 0.5003, 0.0011], ["Ga", 0.169, 0.8392, 0.9995], ["Ga", 0.0002, 0.9996, 0.0005], ["Ga", 0.1667, 0.3346, 0.0019], ["Ga", 0.3356, 0.6675, 0.999], ["Ga", 0.3357, 0.1718, 0.0018], ["Ga", 0.4972, 0.4984, 0.0002], ["Ga", 0.6681, 0.8352, 0.0013], ["Ga", 0.5031, 0.0053, 0.9974], ["Ga", 0.6695, 0.3386, 0.0009], ["Ga", 0.837, 0.6686, 0.0001], ["Ga", 0.8396, 0.1682, 0.0014], ["N", 0.1691, 0.6711, 0.0124], ["N", 0.3376, 0.0036, 0.0135], ["N", 0.1664, 0.1668, 0.0142], ["N", 0.3342, 0.5022, 0.0149], ["N", 0.5004, 0.8378, 0.0128], ["N", 0.5017, 0.3358, 0.0152], ["N", 0.667, 0.6659, 0.013], ["N", 0.8354, 0.0005, 0.0154], ["N", 0.6701, 0.1693, 0.0125], ["N", 0.8352, 0.5034, 0.0148], ["N", 0.0028, 0.8352, 0.0146], ["N", 0.0017, 0.3353, 0.0157], ["Ga", 0.1673, 0.6676, 0.0557], ["Ga", 0.3342, 0.0001, 0.0561], ["Ga", 0.1662, 0.1664, 0.0566], ["Ga", 0.3337, 0.5006, 0.0567], ["Ga", 0.4996, 0.8343, 0.0557], ["Ga", 0.5003, 0.334, 0.0569], ["Ga", 0.6668, 0.6661, 0.056], ["Ga", 0.834, 0.0002, 0.057], ["Ga", 0.6667, 0.1666, 0.0558], ["Ga", 0.8336, 0.5007, 0.0567], ["Ga", 0.0005, 0.8336, 0.0565], ["Ga", 0.0002, 0.3335, 0.0572], ["N", 0.0, 0.5, 0.0704], ["N", 0.1667, 0.8333, 0.0704], ["N", 0.0, 0.0, 0.0704], ["N", 0.1667, 0.3333, 0.0704], ["N", 0.3333, 0.6667, 0.0704], ["N", 0.3333, 0.1667, 0.0704], ["N", 0.5, 0.5, 0.0704], ["N", 0.6667, 0.8333, 0.0704], ["N", 0.5, 0.0, 0.0704], ["N", 0.6667, 0.3333, 0.0704], ["N", 0.8333, 0.6667, 0.0704], ["N", 0.8333, 0.1667, 0.0704], ["Ga", 0.0, 0.5, 0.1129], ["Ga", 0.1667, 0.8333, 0.1129], ["Ga", 0.0, 0.0, 0.1129], ["Ga", 0.1667, 0.3333, 0.1129], ["Ga", 0.3333, 0.6667, 0.1129], ["Ga", 0.3333, 0.1667, 0.1129], ["Ga", 0.5, 0.5, 0.1129], ["Ga", 0.6667, 0.8333, 0.1129], ["Ga", 0.5, 0.0, 0.1129], ["Ga", 0.6667, 0.3333, 0.1129], ["Ga", 0.8333, 0.6667, 0.1129], ["Ga", 0.8333, 0.1667, 0.1129], ["N", 0.1667, 0.6667, 0.1269], ["N", 0.3333, 1.0, 0.1269], ["N", 0.1667, 0.1667, 0.1269], ["N", 0.3333, 0.5, 0.1269], ["N", 0.5, 0.8333, 0.1269], ["N", 0.5, 0.3333, 0.1269], ["N", 0.6667, 0.6667, 0.1269], ["N", 0.8333, 1.0, 0.1269], ["N", 0.6667, 0.1667, 0.1269], ["N", 0.8333, 0.5, 0.1269], ["N", 0.0, 0.8333, 0.1269], ["N", 1.0, 0.3333, 0.1269], ["Ga", 0.1667, 0.6667, 0.1694], ["Ga", 0.3333, 1.0, 0.1694], ["Ga", 0.1667, 0.1667, 0.1694], ["Ga", 0.3333, 0.5, 0.1694], ["Ga", 0.5, 0.8333, 0.1694], ["Ga", 0.5, 0.3333, 0.1694], ["Ga", 0.6667, 0.6667, 0.1694], ["Ga", 0.8333, 1.0, 0.1694], ["Ga", 0.6667, 0.1667, 0.1694], ["Ga", 0.8333, 0.5, 0.1694], ["Ga", 0.0, 0.8333, 0.1694], ["Ga", 1.0, 0.3333, 0.1694], ["N", 0.0, 0.5, 0.1833], ["N", 0.1667, 0.8333, 0.1833], ["N", 0.0, 0.0, 0.1833], ["N", 0.1667, 0.3333, 0.1833], ["N", 0.3333, 0.6667, 0.1833], ["N", 0.3333, 0.1667, 0.1833], ["N", 0.5, 0.5, 0.1833], ["N", 0.6667, 0.8333, 0.1833], ["N", 0.5, 0.0, 0.1833], ["N", 0.6667, 0.3333, 0.1833], ["N", 0.8333, 0.6667, 0.1833], ["N", 0.8333, 0.1667, 0.1833], ["Ga", 0.0, 0.5, 0.2259], ["Ga", 0.1667, 0.8333, 0.2259], ["Ga", 0.0, 0.0, 0.2259], ["Ga", 0.1667, 0.3333, 0.2259], ["Ga", 0.3333, 0.6667, 0.2259], ["Ga", 0.3333, 0.1667, 0.2259], ["Ga", 0.5, 0.5, 0.2259], ["Ga", 0.6667, 0.8333, 0.2259], ["Ga", 0.5, 0.0, 0.2259], ["Ga", 0.6667, 0.3333, 0.2259], ["Ga", 0.8333, 0.6667, 0.2259], ["Ga", 0.8333, 0.1667, 0.2259], ["N", 0.1667, 0.6667, 0.2398], ["N", 0.3333, 1.0, 0.2398], ["N", 0.1667, 0.1667, 0.2398], ["N", 0.3333, 0.5, 0.2398], ["N", 0.5, 0.8333, 0.2398], ["N", 0.5, 0.3333, 0.2398], ["N", 0.6667, 0.6667, 0.2398], ["N", 0.8333, 1.0, 0.2398], ["N", 0.6667, 0.1667, 0.2398], ["N", 0.8333, 0.5, 0.2398], ["N", 0.0, 0.8333, 0.2398], ["N", 1.0, 0.3333, 0.2398], ["H", 0.3333, 1.0, 0.262], ["H", 0.1667, 0.1667, 0.262], ["H", 0.3333, 0.5, 0.262], ["H", 0.5, 0.8333, 0.262], ["H", 0.6667, 0.6667, 0.262], ["H", 0.6667, 0.1667, 0.262], ["H", 0.8333, 0.5, 0.262], ["H", 0.0, 0.8333, 0.262], ["H", 1.0, 0.3333, 0.262], ["O", 0.4741, 0.541, 0.6497], ["Ti", 0.2273, 0.2057, 0.7412], ["O", 0.5673, 0.3245, 0.7547], ["O", 0.0817, 0.2374, 0.7473], ["O", 0.3729, 0.4533, 0.9058], ["O", 0.6283, 0.49, 0.9103], ["O", 0.7122, 0.0417, 0.7039], ["Ti", 0.5576, 0.0624, 0.9176], ["O", 0.6943, 0.8975, 0.6452], ["Ti", 0.9574, 0.3082, 0.6698], ["O", 0.2364, 0.7969, 0.7571], ["O", 0.6934, 0.8629, 0.9622], ["Ti", 0.5474, 0.5483, 0.8831], ["O", 0.366, 0.3752, 0.7512], ["O", 0.1995, 0.2087, 0.8632], ["O", 0.6574, 0.3671, 0.9621], ["O", 0.9128, 0.3297, 0.7977], ["Ti", 0.8291, 0.9913, 0.942], ["O", 0.0476, 0.6249, 0.8202], ["Ti", 0.6571, 0.2931, 0.8511], ["Y", 0.1978, 0.4229, 0.8743], ["O", 0.3584, 0.2321, 0.8055], ["O", 0.173, 0.0172, 0.912], ["Ti", 0.3065, 0.4896, 0.9413], ["O", 0.8699, 0.8756, 0.9137], ["Ti", 0.4884, 0.2066, 0.7844], ["O", 0.1485, 0.462, 0.9178], ["O", 0.4833, 0.9955, 0.6499], ["O", 0.847, 0.6572, 0.6497], ["O", 0.9755, 0.4641, 0.9626], ["O", 0.848, 0.9755, 0.7436], ["Ti", 0.8304, 0.1627, 0.8838], ["O", 0.0208, 0.4884, 0.6491], ["O", 0.179, 0.8281, 0.8557], ["O", 0.4813, 0.0504, 0.7684], ["O", 0.6143, 0.2404, 0.8136], ["O", 0.2521, 0.238, 0.7024], ["O", 0.9937, 0.6538, 0.6894], ["O", 0.2192, 0.5451, 0.6944], ["O", 0.8529, 0.29, 0.9134], ["Y", 0.2448, 0.4898, 0.7398], ["Ti", 0.322, 0.9845, 0.6755], ["Ti", 0.0683, 0.0585, 0.8863], ["O", 0.985, 0.9801, 0.9604], ["O", 0.6955, 0.3689, 0.6497], ["O", 0.8769, 0.7557, 0.8031], ["Ti", 0.851, 0.6876, 0.7685], ["O", 0.3776, 0.6556, 0.7673], ["Ti", 0.6271, 0.9739, 0.6683], ["O", 0.517, 0.3249, 0.8622], ["O", 0.0381, 0.7322, 0.9081], ["O", 0.298, 0.1287, 0.6519], ["O", 0.4651, 0.0691, 0.7042], ["O", 0.4616, 0.4673, 0.9605], ["Ti", 0.8809, 0.3868, 0.7625], ["Ti", 0.1714, 0.8826, 0.7333], ["O", 0.9608, 0.3015, 0.8589], ["O", 0.994, 0.7969, 0.7435], ["Ti", 0.3948, 0.8203, 0.7731], ["Ti", 0.3646, 0.2986, 0.8419], ["O", 0.3744, 0.929, 0.9081], ["Ti", 0.8959, 0.1354, 0.7298], ["O", 0.8138, 0.1754, 0.6486], ["O", 0.1733, 0.5025, 0.8311], ["O", 0.3462, 0.1866, 0.9614], ["O", 0.6987, 0.0196, 0.9166], ["O", 0.5199, 0.7949, 0.6862], ["O", 0.1623, 0.3432, 0.962], ["Ti", 0.533, 0.3648, 0.9387], ["O", 0.9907, 0.1806, 0.6928], ["Y", 0.6578, 0.7995, 0.7228], ["O", 0.8305, 0.8058, 0.6956], ["Y", 0.9301, 0.7088, 0.8445], ["O", 0.4845, 0.1903, 0.9179], ["O", 0.1825, 0.8264, 0.6492], ["O", 0.7728, 0.9908, 0.8641], ["O", 0.7219, 0.6647, 0.8609], ["O", 0.2624, 0.8192, 0.6991], ["O", 0.8346, 0.5188, 0.7709], ["Ti", 0.2271, 0.6967, 0.835], ["O", 0.2481, 0.6601, 0.8756], ["O", 0.3723, 0.8152, 0.8134], ["O", 0.8664, 0.3623, 0.6934], ["O", 0.1467, 0.9629, 0.6945], ["O", 0.4944, 0.0286, 0.9568], ["Ti", 0.9901, 0.3442, 0.9402], ["O", 0.0405, 0.4689, 0.7461], ["Ti", 0.3152, 0.0446, 0.9378], ["Ti", 0.5834, 0.0709, 0.7336], ["O", 0.6511, 0.1582, 0.8757], ["O", 0.8771, 0.6918, 0.9607], ["O", 0.8774, 0.1616, 0.9621], ["O", 0.0072, 0.9806, 0.6504], ["O", 0.6766, 0.4758, 0.7039], ["Ti", 0.5584, 0.4712, 0.7326], ["O", 0.9689, 0.9144, 0.8628], ["O", 0.4714, 0.5636, 0.7118], ["O", 0.2448, 0.0549, 0.7513], ["O", 0.5822, 0.7203, 0.8941], ["O", 0.1755, 0.8823, 0.9594], ["Ti", 0.4055, 0.6094, 0.676], ["O", 0.8266, 0.4513, 0.8484], ["O", 0.3469, 0.6477, 0.9596], ["O", 0.5464, 0.898, 0.7446], ["O", 0.7725, 0.2025, 0.7463], ["O", 0.1386, 0.2897, 0.6487], ["O", 0.3102, 0.6691, 0.6485], ["Ti", 0.7584, 0.8338, 0.8789], ["Ti", 0.1429, 0.1511, 0.6709], ["Ti", 0.9614, 0.8117, 0.6755], ["O", 0.9856, 0.1491, 0.9041], ["Ti", 0.1605, 0.6632, 0.675], ["O", 0.672, 0.6358, 0.7517], ["Ti", 0.9773, 0.4295, 0.8294], ["Ti", 0.9915, 0.8239, 0.9378], ["O", 0.4051, 0.4743, 0.8492], ["Ti", 0.8036, 0.4855, 0.6771], ["Ti", 0.2075, 0.7872, 0.8917]]}, "definitions": "The barrier for holes is the channel's valence edge less the insulator's, and that for electrons is the insulator's conduction edge less the channel's. By our own rule, the glass's valence edge passes over one filled level for every 20 anions, which in oxides usually puts it 0.2 to 0.7 eV under the highest, and with nitrogen can put it further. Its conduction edge passes over up to as many empty levels that are spread over fewer than ten atoms.", "run_times": ["r²SCAN and HSE06 on the channel's crystal (4 atoms): 11 s on 16 vCPUs (Intel Xeon).", "melt, quench and vibrations of the glass with PET-MAD, 6 runs (106 atoms): 1,101 to 1,842 s each on 4 vCPUs (AMD EPYC, Intel Xeon).", "r²SCAN relaxation of the glass in the DFT code, 6 runs (106 atoms): 194 to 820 s each on 16 vCPUs (Intel Xeon).", "levels of the glass in the DFT code, once with HSE06 and twice with dielectric-dependent PBE0, 6 runs (106 atoms): 251 to 844 s each on 16 vCPUs (AMD EPYC, Intel Xeon).", "melt and quench of the insulator on the channel with PET-MAD, 10 runs (286 atoms): 1,001 to 1,907 s each on 16 vCPUs (AMD EPYC).", "r²SCAN relaxation of the stack in the DFT code, 10 runs (376 atoms): 337 to 769 s each on 16 vCPUs (AMD EPYC, Intel Xeon)."]}